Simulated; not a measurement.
{"formula": "Sr3InRhO6", "space_group": "R-3c", "property": "Bader charges", "method": {"name": "r²SCAN, with Bader's analysis of the density", "program": "our DFT code", "known_error": "In our tests on over 100 crystals, our DFT code's and VASP's mean charges of an element differed by 0.01 e in the median, and by about 0.3 e at most, in perchlorates, where our DFT code's match a calculation with all the electrons."}, "notes": ["A Bader charge is not an oxidation state: in a salt it's usually smaller, and in an alloy it also counts how the atoms share the space.", "Our own script averages the atoms' charges, and gives any maximum of the density on a bond between two like atoms of a non-metal or metalloid to those atoms.", "The remaining notes are on the crystal's structure and ground state.", "The gap of an oxide of Zn, Cd, In or tetravalent Sn in r²SCAN is often half the real one."], "structure": {"cell": {"a": 9.631, "c": 11.425}, "sites": [["Sr", "18e", 0.3694, 0, 0.25], ["In", "6a", 0, 0, 0.25], ["Rh", "6b", 0, 0, 0], ["O", "36f", 0.0206, 0.1748, 0.385]], "relaxed_in": "r²SCAN", "starting_structure": "a calculated one from the Materials Project"}, "values": {"mean_charges_e": {"Sr": 1.59, "In": 1.79, "Rh": 1.21, "O": -1.3}, "mean_basin_volumes_Å3": {"Sr": 16.0, "In": 13.3, "Rh": 11.4, "O": 13.4}}, "ground_state": {"method": "r²SCAN", "program": "our DFT code", "energy_above_hull_meV_per_atom": 0, "magnetic_order": "none"}, "run_times": {"this_property": ["Our DFT code, r²SCAN single point with Bader charges (22 atoms, 128 k-points): 25 s on 4 vCPUs (AMD EPYC)."]}}